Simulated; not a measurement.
{"step": "BH3* → BH2* + H*", "covered_by": "Me-amd*, 4 in the cell, or 2.5 a nm²", "abbreviations": {"Me-amd": "N,N'-dimethylacetamidinate, C4H9N2"}, "face": "Rh(111)", "about": "Part of a network of reactions for the thermal atomic layer deposition of Rh on itself. The slab was cut from the crystal at rev-vdW-DF2's lattice (a = 3.811 Å), and is 6.6 Å thick, with its lowest 50% of atoms held. In rev-vdW-DF2's tests of this slab with Cl, CO and an adatom, a finer k-mesh than the energies' moved an energy of adsorption by up to 0.01 eV (0.6%), a wider cell (where the site was the same) by 0.04 eV (2.1%), and more held layers by 0.06 eV (3.0%), where the percentages are of those energies' mean size. The clean slab has no moment in rev-vdW-DF2, but r²SCAN+rVV10 has a magnetic state that is 3 meV an atom lower, which isn't used.", "method": "Plane-wave PAW DFT in our DFT code. rev-vdW-DF2 made the structures and vibrations, from starts that learned potentials proposed, and r²SCAN+rVV10, optB88-vdW and RPBE are single points on those structures. optB88-vdW is close kin to rev-vdW-DF2, so their agreement shows little. RPBE has no dispersion, so it binds large fragments too weakly, to the slab and to each other. A star marks what is adsorbed. Energies are electronic, with no zero-point energy unless they say so. PET-MAD ran with D3 dispersion. The slab is Rh100, with its lowest 50 atoms held, in a cell of 1.57 nm² by 25 Å, with a dipole correction. Its k-mesh is 2×2 shifted for structures and 3×3 for energies, which are extrapolated from a Gaussian smearing of 0.2 eV. Each energy had a search for lower electronic states. rev-vdW-DF2's also tested for a magnet, and the other methods have spin only where it found one. In a bond or a structure the slab's atoms are marked (s) and the layer's (l), and z is from the slab's highest atom under the layer alone. Atoms count as bonded within 1.22 times the sum of their covalent radii plus 0.1 Å, and hollows of different stacking aren't told apart. Wavenumbers are with the slab held still, so by the reduced mass the stretch of a bond to one of its atoms is too low, by up to about half where that atom is much the lighter. The layer is held still too, so the stretch of a heavy atom's bond to one of its light atoms can be several times too low. The layer's copies are spectators, and whatever the equation names is added to them. Every structure has that same count, which stay whole on the slab but are arranged anew, and its energy is taken against the layer alone, as its own search arranged it, which needn't be the lowest way. What is added can squeeze the spectators into the rest of a small cell, which can cost more than on a wide face at this coverage. Only a metal atom that is added, bare or in a complex, may bond to spectators, and not if one of its ligands is their like. Any other bond to one counts as another species, and so as another step. Whether such a layer would form, or last at a process's temperature, isn't tested here. Each reactant and product is at its lowest found, in a cell of its own with the whole layer.", "the_layer_alone_in_rev-vdW-DF2": {"copies_by_their_bonds": {"N to 1 Rh (×2)": 4}}, "search": "The learned potential PET-MAD began 18 scans and 40 guesses with the bonds half made, tried tops in 64 further arrangements of the spectators, and refined the lowest. DFT tried 3 of its lowest paths, and a lower one may exist. Moves between sites, of the spectators too, are taken to be faster than the step.", "known_errors": ["Against 15 barriers of small molecules on Ru, Rh, Ir and NiAl, derived from measurements (three are those of functionals that match molecular beams, one of them RPBE), the mean absolute error was 0.41 eV (46% of the mean size) in rev-vdW-DF2, 0.50 (55%) in r²SCAN+rVV10, 0.35 (39%) in optB88-vdW and 0.16 (18%) in RPBE. On average rev-vdW-DF2 put the 7 from the gas 0.56 eV (77%) too low, the 5 splittings on the surface 0.29 eV (31%) too low and the 3 recombinations 0.28 eV (22%) too high. In rev-vdW-DF2, 29 differences between them of over 0.2 eV (0.87 on average) were 58% off, and 86% had the right sign. So rev-vdW-DF2 missed our pass mark (0.2 eV and 25%, with differences under 50% off and 85% right in sign). RPBE met it. Trends between faces are barely tested. No measured case had a halogen, a precursor or a large ligand, or was on Mo or a silicide.", "That check is of clean faces. Among spectators only two values were checked, water's binding among O on Ru and CO's barrier to burning among O on Rh (with 0.44 of a layer, against the measured 0.5), and the mean absolute error was 0.18 eV (20% of the mean size) in rev-vdW-DF2, 0.33 (37%) in r²SCAN+rVV10, 0.18 (21%) in optB88-vdW and 0.27 (30%) in RPBE. These are too few for a pass.", "A lower arrangement may exist. A fragment that is no step's reactant has seldom had such a start.", "Of 161 random states and tops on covered faces, a search twice as long from another seed found one lower by over 0.1 eV for 29 (18%), by 1.12 eV at most, and only a higher one for 25. It found one for 1 of the 2 that had none.", "In 14 random cases with no spin in the narrower cells, VASP's r²SCAN+rVV10 gave the saddles' heights over their two ends within 0.008 eV of this program's on average (1.0% of their mean size), and 0.04 eV at worst."], "outcome": "The top is a saddle that was converged on DFT's forces, with a negative curvature along its mode. DFT relaxations from its two sides gave the structures before and after it. Those could stop at 0.05 eV/Å, so either may be a shelf and no true minimum.", "top_above_the_reactants_eV": {"covered": {"rev-vdW-DF2": 0.11, "r²SCAN+rVV10": 0.13, "optB88-vdW": 0.12, "RPBE": 0.15, "range": "0.04 eV, 31% of their mean size (0.02 eV without RPBE)"}, "clean": {"rev-vdW-DF2": 0.1, "r²SCAN+rVV10": 0.12, "optB88-vdW": 0.07, "RPBE": 0.03}}, "top_above_the_free_molecule_eV": {"covered": {"rev-vdW-DF2": -2.56, "r²SCAN+rVV10": -2.87, "optB88-vdW": -2.35, "RPBE": -1.71, "range": "1.16 eV, 49% of their mean size (0.52 eV without RPBE)", "signs": "agree"}, "clean": {"rev-vdW-DF2": -2.59, "r²SCAN+rVV10": -2.93, "optB88-vdW": -2.37, "RPBE": -2.0}}, "top_above_the_products_eV": {"covered": {"rev-vdW-DF2": 0.25, "r²SCAN+rVV10": 0.26, "optB88-vdW": 0.25, "RPBE": 0.34, "range": "0.09 eV, 33% of their mean size (0.01 eV without RPBE)"}, "clean": {"rev-vdW-DF2": 0.22, "r²SCAN+rVV10": 0.23, "optB88-vdW": 0.2, "RPBE": 0.2}}, "reaction_energy_eV": {"covered": {"rev-vdW-DF2": -0.14, "r²SCAN+rVV10": -0.13, "optB88-vdW": -0.13, "RPBE": -0.19, "range": "0.06 eV, 41% of their mean size (0.01 eV without RPBE)", "signs": "agree"}, "clean": {"rev-vdW-DF2": -0.12, "r²SCAN+rVV10": -0.12, "optB88-vdW": -0.13, "RPBE": -0.17}}, "rise_of_the_top_from_the_clean_face_eV": {"rev-vdW-DF2": 0.03, "r²SCAN+rVV10": 0.07, "optB88-vdW": 0.02, "RPBE": 0.29, "range": "0.27 eV, 263% of their mean size (0.05 eV without RPBE)", "signs": "too near zero to tell"}, "rates": {"about": "By transition-state theory, at kT/h over the highest in free energy of the top and the two sides, with no tunnelling, diffusion or count of equivalent paths. Where two fragments meet, a constant is per site, and is to be multiplied by both coverages. The adsorbate's atoms vibrate harmonically on a rigid slab, with imaginary modes and those under 50 cm⁻¹ raised to that, which understates the entropy of what is loosely bound. They leave out the layer's own vibrations and the entropy of its arrangements.", "°C": [200, 300, 400], "forward": {"rev-vdW-DF2_zero_point_change_to_the_top_eV": -0.06, "rev-vdW-DF2_prefactor_over_the_top_at_300_°C_per_s": "1.6e+13", "log10_rate_constant_per_s": {"rev-vdW-DF2": [12.6, 12.8, 12.9], "r²SCAN+rVV10": [12.4, 12.6, 12.8], "optB88-vdW": [12.5, 12.7, 12.9], "RPBE": [12.2, 12.4, 12.6], "range": [0.4, 0.4, 0.3], "range_without_RPBE": [0.2, 0.2, 0.1]}}, "backward": {"rev-vdW-DF2_zero_point_change_to_the_top_eV": 0.0, "rev-vdW-DF2_prefactor_over_the_top_at_300_°C_per_s": "1.0e+13", "log10_rate_constant_per_s": {"rev-vdW-DF2": [10.3, 10.8, 11.1], "r²SCAN+rVV10": [10.2, 10.7, 11.1], "optB88-vdW": [10.3, 10.8, 11.2], "RPBE": [9.3, 10.0, 10.5], "range": [1.0, 0.8, 0.7], "range_without_RPBE": [0.1, 0.1, 0.1]}}, "from_the_gas": {"about": "Of an ideal gas that is trapped at every collision, and then either leaves or takes this step, on 15 sites a nm². It assumes a free way to where the path begins, which may be a ready hole in the layer, so the real chance may be orders of magnitude lower.", "collisions_per_site_and_s_at_10_Pa": [22000.0, 20000.0, 18000.0], "log10_chance_per_collision_if_the_way_in_is_free": {"rev-vdW-DF2": [0.0, 0.0, 0.0], "r²SCAN+rVV10": [0.0, 0.0, 0.0], "optB88-vdW": [0.0, 0.0, 0.0], "RPBE": [0.0, 0.0, 0.0], "range": [0.0, 0.0, 0.0], "range_without_RPBE": [0.0, 0.0, 0.0]}}}, "in_rev-vdW-DF2": {"apart": {"BH3*": "B to 3 Rh; H to 1 Rh (×3)", "BH2*": "B to 3 Rh; H to 1 Rh", "H*": "H to 3 Rh"}, "along_the_path": {"before": {"eV_against_the_top_on_the_structures_mesh": -0.1, "parting_B1–H4_Å": 1.4, "bonded": "B to 3 Rh; H to 1 Rh (×2)"}, "top": {"eV_against_the_top_on_the_structures_mesh": 0.0, "parting_B1–H4_Å": 2.09, "bonded": "B to 3 Rh; H to 1 Rh (×2)"}, "after": {"eV_against_the_top_on_the_structures_mesh": -0.17, "parting_B1–H4_Å": 2.75, "bonded": "B to 3 Rh; H to 1 Rh; H to 3 Rh"}}, "at_the_top": {"bonds_to_the_slab_Å": {"B1–Rh(s)": [2.11, 2.12, 2.13], "H2–Rh(s)": [1.65], "H4–Rh(s)": [1.59]}, "own_bonds_Å": {"B1–H2": 1.46, "B1–H3": 1.22}, "bader_charge_e": -0.02, "bader_charges_e": {"B1": 0.86, "H2": -0.22, "H3": -0.58, "H4": -0.08}, "work_function_eV": {"the_layer_alone": 3.09, "with_it": 3.14}, "wavenumbers_cm-1": "231i 326 334 335 495 520 579 715 1011 1781 1935 2429", "to_the_nearest_spectators_Å": ["H4–H(l) 2.44", "B1–N(l) 3.34", "B1–N(l) 3.36"], "structure_Å": "B1 0.00 0.00 1.36; H2 0.19 1.43 1.58; H3 -0.21 -0.29 2.52; H4 2.01 -0.55 1.43; Rh(s) -1.34 -0.79 -0.08; Rh(s) 1.41 -0.77 -0.02; Rh(s) 0.05 1.58 -0.06; H(l) 4.24 0.10 2.18; N(l) 0.19 -3.27 2.03; N(l) -2.74 1.83 2.03"}}, "notes": ["Some of the clean face's values are from a cell of another width."], "doubts": ["The barrier to getting through the layer from the gas has no estimate here, and may be what limits this step."], "run_times": ["a search for a fragment's layers with the learned potential PET-MAD (220 atoms): 6,507 s on 16 vCPUs (AMD EPYC).", "anneals by molecular dynamics, and relaxations with a learned potential, and not DFT (160 atoms): 91 s on one shared H100.", "relaxations with a learned potential, and not DFT (160 atoms): 2 s on one shared H100.", "rev-vdW-DF2 relaxation of a slab in our DFT code, 4 runs (160 atoms): 304 to 665 s each on 16 vCPUs (AMD EPYC).", "rev-vdW-DF2 single point on a slab in our DFT code, with a search for lower electronic states, 3 runs (160 to 164 atoms): 145 to 1,406 s each on 16 vCPUs (AMD EPYC, Intel Xeon).", "a search for a fragment's poses with the learned potential PET-MAD (104 atoms): 217 s on 16 vCPUs (AMD EPYC).", "a search for a step's saddles with the learned potential PET-MAD, 2 runs (104 to 164 atoms): 750 to 1,905 s each on 16 vCPUs (AMD EPYC).", "a search for a fragment's poses among spectators with the learned potential PET-MAD (164 atoms): 617 s on 16 vCPUs (Intel Xeon).", "rev-vdW-DF2 search for a saddle and its ends in our DFT code, with the learned potential PET-MAD choosing the steps (164 atoms): 1,729 s on 16 vCPUs (AMD EPYC).", "r²SCAN+rVV10 single point on a slab in our DFT code, with a search for lower electronic states, 2 runs (160 to 164 atoms): 402 to 426 s each on 16 vCPUs (AMD EPYC, Intel Xeon).", "optB88-vdW single point on a slab in our DFT code, with a search for lower electronic states, 2 runs (160 to 164 atoms): 123 to 215 s each on 16 vCPUs (AMD EPYC, Intel Xeon).", "RPBE single point on a slab in our DFT code, with a search for lower electronic states, 2 runs (160 to 164 atoms): 114 to 175 s each on 16 vCPUs (AMD EPYC).", "rev-vdW-DF2 force constants of an adsorbate by finite differences in our DFT code (164 atoms): 803 s on 16 vCPUs (AMD EPYC)."]}